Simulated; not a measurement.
{"formula": "ScAl3", "space_group": "Pm-3m", "property": "relaxed structure and ground state", "method": {"name": "rVV10", "program": "VASP 6.6.1", "in_general": "The crystal is relaxed with density functional theory in VASP, a plane-wave PAW code, using rVV10, a nonlocal van der Waals functional, with spin. DFT starts from a learned potential's guess (PET-MAD or PET-OMat) where that lies near the starting structure, and from the starting structure too where the guess goes far. A few collinear magnetic orders are tried wherever a moment survives, and the relaxation keeps the starting symmetry unless such an order lowers it. All this is at 0 K, for perfectly ordered crystals, without zero-point energy, spin–orbit coupling or a Hubbard U. VASP gives the energies, forces and stresses, and our own optimiser moves the atoms and the cell, with the stress corrected for the finite cutoff."}, "values": {"volume_Å3_per_atom": 17.19, "density_g_per_cm3": 3.04, "formation_energy_eV_per_atom": -0.453, "band_gap_eV": 0.0, "magnetic_order": "none"}, "structure": {"cell": {"a": 4.097}, "sites": [["Sc", "1a", 0, 0, 0], ["Al", "3c", 0, 0.5, 0.5]], "relaxed_in": "rVV10", "starting_structure": "a calculated one from the Materials Project", "before_relaxation": {"space_group": "Pm-3m", "cell": {"a": 4.088}, "sites": [["Sc", "1a", 0, 0, 0], ["Al", "3c", 0, 0.5, 0.5]]}}, "notes_on_the_results": {"notes": ["Relaxed ScAl₃: space group Pm-3m, 4 atoms in the primitive cell, 17.19 Å³ per atom, 3.04 g/cm³", "Neighbours: Sc has 12 Al at 2.90 Å [cuboctahedron]. Al has 4 Sc at 2.90 Å and 8 Al at 2.90 Å [cuboctahedron].", "Formation energy: −0.453 eV per atom, from hcp Sc (space group P6_3/mmc) and fcc Al (space group Fm-3m).", "Magnetism: no moments survive from a start with parallel spins.", "Band gap (rVV10): none, so it is a metal. The density of states at the Fermi level, averaged over about 0.1 eV, is 0.35 per eV per atom."]}, "run_times": {"this_calculation": ["VASP, rVV10 single point (4 atoms, 54 k-points, spin-polarised, light settings): 12 s on 16 vCPUs (Intel Xeon).", "The learned potential PET-OMat, finite-difference Hessian to precondition DFT's relaxation, 2 runs (4 atoms): 11 to 14 s each on 4 vCPUs (AMD EPYC).", "VASP, rVV10 relaxation, 2 runs (4 atoms): 46 s (1,458 k-points, 3 steps) and 54 s (256 k-points, 4 steps) on 16 vCPUs (Intel Xeon).", "VASP, rVV10 single point with band energies (4 atoms, 686 k-points, bands at 78 k-points): 35 s on 16 vCPUs (AMD EPYC).", "Together these used 41 vCPU-minutes."]}}